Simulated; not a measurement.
{"material": "amorphous Si₀.₉Al₀.₁O₁.₉₅ on GaN", "family": "amorphous insulators on GaN and silicon carbide", "design": {"channel": "GaN", "host": "Si", "guest": "Al", "share": 0.1, "nitrogen": 0}, "what": "one periodic stack of amorphous Si₀.₉Al₀.₁O₁.₉₅ and GaN(0001), with two interfaces", "formula": "Al4Ga120H18N120O89Si37", "method": "Quenched from the melt with the learned potential PET-MAD, and partly relaxed in r²SCAN with the channel's inner planes held. The barriers use this stack's line-up, HSE06 edges for the channel, and dielectric-dependent PBE0 edges for the vibrating glass. The channel is two mirrored halves, whose backs are capped with hydrogen and face each other across a gap.", "check_against_measurements": {"summary": "Barriers for holes were compared with 18 photoemission values from three groups, mostly of simple oxides on GaN. A change of insulator within one group's values was 0.63 eV off, against 1.03 eV for predicting no change, but among the metal oxides alone it was hardly better than predicting no change. Barriers for electrons failed the same check (1.6 eV off, no better than no change), and oxynitrides, the interface's own dipole and the other properties are unchecked.", "properties": {"barrier for holes": {"bar": "missed, with an error in a change of 0.63 eV, where 0.5 was allowed and predicting no change gives 1.03", "least_change_taken_as_resolved": "0.65 eV"}}, "failed": {"barrier for electrons": "an error in a change of 1.63 eV, against a bar of 0.50 and 1.60 for predicting no change"}}, "caveats": ["The hybrid's gaps of these glasses can miss those of real films by about 2 eV either way. Silica's is 9.9 eV against a measured 8.9 (Afanas'ev and Stesmans, 2000), and MgO's barriers on GaN are 2.3 eV for holes and 0.1 for electrons, against a measured 1.2 and 2.8 (Supardan and colleagues, 2019)."], "caution": "Some of these results are doubtful; see the notes after them.", "against_photoemission": "This very pair wasn't compared. In the check's SiO₂ on GaN, the barrier for holes is within 0.1 eV of the median of 2 series of measurements (whose values span 1.2 eV). This design may miss by another amount.", "quench_ps": 13.8, "barriers_ev": {"electrons": 4.796, "holes": 1.368}, "r2scan_gap_at_one_k_point_ev": 0.966, "largest_force_left_ev_angstrom": 0.042, "structure_from_learned_potential": {"lattice_angstrom": [[9.567, 5.524, 0.0], [-9.567, 5.524, 0.0], [0.0, 0.0, 46.934]], "sites_fractional": [["Ga", 0.9997, 0.5021, 0.5983], ["Ga", 0.1512, 0.825, 0.6], ["Ga", 0.9984, 0.0017, 0.6004], ["Ga", 0.1644, 0.3366, 0.596], ["Ga", 0.3207, 0.6582, 0.5955], ["Ga", 0.3292, 0.1673, 0.5976], ["Ga", 0.5046, 0.5134, 0.5953], ["Ga", 0.6525, 0.816, 0.597], ["Ga", 0.4913, 0.0043, 0.5994], ["Ga", 0.6649, 0.3348, 0.5959], ["Ga", 0.8312, 0.6676, 0.593], ["Ga", 0.8271, 0.1679, 0.598], ["N", 0.1598, 0.6691, 0.5829], ["N", 0.3208, 0.996, 0.5854], ["N", 0.1634, 0.1681, 0.5846], ["N", 0.333, 0.4974, 0.5822], ["N", 0.4917, 0.8324, 0.5869], ["N", 0.4957, 0.3373, 0.5856], ["N", 0.6683, 0.6684, 0.5799], ["N", 0.8242, 0.994, 0.588], ["N", 0.6588, 0.1622, 0.5834], ["N", 0.8328, 0.4988, 0.5823], ["N", 0.9983, 0.8406, 0.5837], ["N", 0.9975, 0.3341, 0.5841], ["Ga", 0.1647, 0.6671, 0.5421], ["Ga", 0.3309, 0.9984, 0.5432], ["Ga", 0.1661, 0.1664, 0.5426], ["Ga", 0.3332, 0.4992, 0.5413], ["Ga", 0.499, 0.834, 0.5431], ["Ga", 0.4995, 0.3338, 0.5425], ["Ga", 0.6671, 0.667, 0.54], ["Ga", 0.8329, 0.9992, 0.5436], ["Ga", 0.6656, 0.1656, 0.5423], ["Ga", 0.8339, 0.4995, 0.5416], ["Ga", 0.0014, 0.8356, 0.5424], ["Ga", 0.9997, 0.3343, 0.5424], ["N", 0.0, 0.5, 0.5288], ["N", 0.1667, 0.8333, 0.5288], ["N", 0.0, 0.0, 0.5288], ["N", 0.1667, 0.3333, 0.5288], ["N", 0.3333, 0.6667, 0.5288], ["N", 0.3333, 0.1667, 0.5288], ["N", 0.5, 0.5, 0.5288], ["N", 0.6667, 0.8333, 0.5288], ["N", 0.5, 0.0, 0.5288], ["N", 0.6667, 0.3333, 0.5288], ["N", 0.8333, 0.6667, 0.5288], ["N", 0.8333, 0.1667, 0.5288], ["Ga", 0.0, 0.5, 0.4871], ["Ga", 0.1667, 0.8333, 0.4871], ["Ga", 0.0, 0.0, 0.4871], ["Ga", 0.1667, 0.3333, 0.4871], ["Ga", 0.3333, 0.6667, 0.4871], ["Ga", 0.3333, 0.1667, 0.4871], ["Ga", 0.5, 0.5, 0.4871], ["Ga", 0.6667, 0.8333, 0.4871], ["Ga", 0.5, 0.0, 0.4871], ["Ga", 0.6667, 0.3333, 0.4871], ["Ga", 0.8333, 0.6667, 0.4871], ["Ga", 0.8333, 0.1667, 0.4871], ["N", 0.1667, 0.6667, 0.4735], ["N", 0.3333, 1.0, 0.4735], ["N", 0.1667, 0.1667, 0.4735], ["N", 0.3333, 0.5, 0.4735], ["N", 0.5, 0.8333, 0.4735], ["N", 0.5, 0.3333, 0.4735], ["N", 0.6667, 0.6667, 0.4735], ["N", 0.8333, 1.0, 0.4735], ["N", 0.6667, 0.1667, 0.4735], ["N", 0.8333, 0.5, 0.4735], ["N", 0.0, 0.8333, 0.4735], ["N", 1.0, 0.3333, 0.4735], ["Ga", 0.1667, 0.6667, 0.4318], ["Ga", 0.3333, 1.0, 0.4318], ["Ga", 0.1667, 0.1667, 0.4318], ["Ga", 0.3333, 0.5, 0.4318], ["Ga", 0.5, 0.8333, 0.4318], ["Ga", 0.5, 0.3333, 0.4318], ["Ga", 0.6667, 0.6667, 0.4318], ["Ga", 0.8333, 1.0, 0.4318], ["Ga", 0.6667, 0.1667, 0.4318], ["Ga", 0.8333, 0.5, 0.4318], ["Ga", 0.0, 0.8333, 0.4318], ["Ga", 1.0, 0.3333, 0.4318], ["N", 0.0, 0.5, 0.4182], ["N", 0.1667, 0.8333, 0.4182], ["N", 0.0, 0.0, 0.4182], ["N", 0.1667, 0.3333, 0.4182], ["N", 0.3333, 0.6667, 0.4182], ["N", 0.3333, 0.1667, 0.4182], ["N", 0.5, 0.5, 0.4182], ["N", 0.6667, 0.8333, 0.4182], ["N", 0.5, 0.0, 0.4182], ["N", 0.6667, 0.3333, 0.4182], ["N", 0.8333, 0.6667, 0.4182], ["N", 0.8333, 0.1667, 0.4182], ["Ga", 0.0, 0.5, 0.3765], ["Ga", 0.1667, 0.8333, 0.3765], ["Ga", 0.0, 0.0, 0.3765], ["Ga", 0.1667, 0.3333, 0.3765], ["Ga", 0.3333, 0.6667, 0.3765], ["Ga", 0.3333, 0.1667, 0.3765], ["Ga", 0.5, 0.5, 0.3765], ["Ga", 0.6667, 0.8333, 0.3765], ["Ga", 0.5, 0.0, 0.3765], ["Ga", 0.6667, 0.3333, 0.3765], ["Ga", 0.8333, 0.6667, 0.3765], ["Ga", 0.8333, 0.1667, 0.3765], ["N", 0.1667, 0.6667, 0.3628], ["N", 0.3333, 1.0, 0.3628], ["N", 0.1667, 0.1667, 0.3628], ["N", 0.3333, 0.5, 0.3628], ["N", 0.5, 0.8333, 0.3628], ["N", 0.5, 0.3333, 0.3628], ["N", 0.6667, 0.6667, 0.3628], ["N", 0.8333, 1.0, 0.3628], ["N", 0.6667, 0.1667, 0.3628], ["N", 0.8333, 0.5, 0.3628], ["N", 0.0, 0.8333, 0.3628], ["N", 1.0, 0.3333, 0.3628], ["H", 0.3333, 1.0, 0.3411], ["H", 0.1667, 0.1667, 0.3411], ["H", 0.3333, 0.5, 0.3411], ["H", 0.5, 0.8333, 0.3411], ["H", 0.6667, 0.6667, 0.3411], ["H", 0.6667, 0.1667, 0.3411], ["H", 0.8333, 0.5, 0.3411], ["H", 0.0, 0.8333, 0.3411], ["H", 1.0, 0.3333, 0.3411], ["Ga", 0.0152, 0.5078, 0.9994], ["Ga", 0.1702, 0.838, 0.9986], ["Ga", 0.01, 0.0059, 0.998], ["Ga", 0.1685, 0.3259, 0.0048], ["Ga", 0.316, 0.6506, 0.9997], ["Ga", 0.3391, 0.1748, 0.9985], ["Ga", 0.4963, 0.5078, 0.996], ["Ga", 0.6657, 0.8379, 0.0003], ["Ga", 0.5013, 0.9997, 0.9987], ["Ga", 0.6637, 0.3324, 0.9989], ["Ga", 0.8358, 0.6675, 0.0061], ["Ga", 0.8423, 0.1813, 0.0], ["N", 0.1675, 0.6739, 0.0156], ["N", 0.3375, 0.006, 0.0119], ["N", 0.173, 0.1615, 0.0157], ["N", 0.3343, 0.4979, 0.0147], ["N", 0.4902, 0.8257, 0.0127], ["N", 0.5072, 0.3461, 0.0128], ["N", 0.6683, 0.6696, 0.0124], ["N", 0.8405, 0.0087, 0.0114], ["N", 0.6698, 0.1702, 0.0129], ["N", 0.8369, 0.498, 0.0115], ["N", 0.0015, 0.8335, 0.0139], ["N", 0.0034, 0.3377, 0.0163], ["Ga", 0.1671, 0.6676, 0.0559], ["Ga", 0.3339, 0.0011, 0.0542], ["Ga", 0.1678, 0.1651, 0.0561], ["Ga", 0.3344, 0.5007, 0.0557], ["Ga", 0.4973, 0.8321, 0.0546], ["Ga", 0.5006, 0.3355, 0.0545], ["Ga", 0.6647, 0.6662, 0.0553], ["Ga", 0.8356, 0.002, 0.0543], ["Ga", 0.6671, 0.1669, 0.0549], ["Ga", 0.834, 0.4978, 0.0552], ["Ga", 0.0023, 0.835, 0.0557], ["Ga", 0.9999, 0.3338, 0.0565], ["N", 0.0, 0.5, 0.069], ["N", 0.1667, 0.8333, 0.069], ["N", 0.0, 0.0, 0.069], ["N", 0.1667, 0.3333, 0.069], ["N", 0.3333, 0.6667, 0.069], ["N", 0.3333, 0.1667, 0.069], ["N", 0.5, 0.5, 0.069], ["N", 0.6667, 0.8333, 0.069], ["N", 0.5, 0.0, 0.069], ["N", 0.6667, 0.3333, 0.069], ["N", 0.8333, 0.6667, 0.069], ["N", 0.8333, 0.1667, 0.069], ["Ga", 0.0, 0.5, 0.1107], ["Ga", 0.1667, 0.8333, 0.1107], ["Ga", 0.0, 0.0, 0.1107], ["Ga", 0.1667, 0.3333, 0.1107], ["Ga", 0.3333, 0.6667, 0.1107], ["Ga", 0.3333, 0.1667, 0.1107], ["Ga", 0.5, 0.5, 0.1107], ["Ga", 0.6667, 0.8333, 0.1107], ["Ga", 0.5, 0.0, 0.1107], ["Ga", 0.6667, 0.3333, 0.1107], ["Ga", 0.8333, 0.6667, 0.1107], ["Ga", 0.8333, 0.1667, 0.1107], ["N", 0.1667, 0.6667, 0.1243], ["N", 0.3333, 1.0, 0.1243], ["N", 0.1667, 0.1667, 0.1243], ["N", 0.3333, 0.5, 0.1243], ["N", 0.5, 0.8333, 0.1243], ["N", 0.5, 0.3333, 0.1243], ["N", 0.6667, 0.6667, 0.1243], ["N", 0.8333, 1.0, 0.1243], ["N", 0.6667, 0.1667, 0.1243], ["N", 0.8333, 0.5, 0.1243], ["N", 0.0, 0.8333, 0.1243], ["N", 1.0, 0.3333, 0.1243], ["Ga", 0.1667, 0.6667, 0.166], ["Ga", 0.3333, 1.0, 0.166], ["Ga", 0.1667, 0.1667, 0.166], ["Ga", 0.3333, 0.5, 0.166], ["Ga", 0.5, 0.8333, 0.166], ["Ga", 0.5, 0.3333, 0.166], ["Ga", 0.6667, 0.6667, 0.166], ["Ga", 0.8333, 1.0, 0.166], ["Ga", 0.6667, 0.1667, 0.166], ["Ga", 0.8333, 0.5, 0.166], ["Ga", 0.0, 0.8333, 0.166], ["Ga", 1.0, 0.3333, 0.166], ["N", 0.0, 0.5, 0.1796], ["N", 0.1667, 0.8333, 0.1796], ["N", 0.0, 0.0, 0.1796], ["N", 0.1667, 0.3333, 0.1796], ["N", 0.3333, 0.6667, 0.1796], ["N", 0.3333, 0.1667, 0.1796], ["N", 0.5, 0.5, 0.1796], ["N", 0.6667, 0.8333, 0.1796], ["N", 0.5, 0.0, 0.1796], ["N", 0.6667, 0.3333, 0.1796], ["N", 0.8333, 0.6667, 0.1796], ["N", 0.8333, 0.1667, 0.1796], ["Ga", 0.0, 0.5, 0.2213], ["Ga", 0.1667, 0.8333, 0.2213], ["Ga", 0.0, 0.0, 0.2213], ["Ga", 0.1667, 0.3333, 0.2213], ["Ga", 0.3333, 0.6667, 0.2213], ["Ga", 0.3333, 0.1667, 0.2213], ["Ga", 0.5, 0.5, 0.2213], ["Ga", 0.6667, 0.8333, 0.2213], ["Ga", 0.5, 0.0, 0.2213], ["Ga", 0.6667, 0.3333, 0.2213], ["Ga", 0.8333, 0.6667, 0.2213], ["Ga", 0.8333, 0.1667, 0.2213], ["N", 0.1667, 0.6667, 0.235], ["N", 0.3333, 1.0, 0.235], ["N", 0.1667, 0.1667, 0.235], ["N", 0.3333, 0.5, 0.235], ["N", 0.5, 0.8333, 0.235], ["N", 0.5, 0.3333, 0.235], ["N", 0.6667, 0.6667, 0.235], ["N", 0.8333, 1.0, 0.235], ["N", 0.6667, 0.1667, 0.235], ["N", 0.8333, 0.5, 0.235], ["N", 0.0, 0.8333, 0.235], ["N", 1.0, 0.3333, 0.235], ["H", 0.3333, 1.0, 0.2567], ["H", 0.1667, 0.1667, 0.2567], ["H", 0.3333, 0.5, 0.2567], ["H", 0.5, 0.8333, 0.2567], ["H", 0.6667, 0.6667, 0.2567], ["H", 0.6667, 0.1667, 0.2567], ["H", 0.8333, 0.5, 0.2567], ["H", 0.0, 0.8333, 0.2567], ["H", 1.0, 0.3333, 0.2567], ["O", 0.1222, 0.4965, 0.6763], ["O", 0.1204, 0.5151, 0.8167], ["O", 0.1688, 0.3113, 0.6393], ["O", 0.4676, 0.5642, 0.9606], ["Si", 0.5741, 0.9147, 0.944], ["O", 0.6044, 0.5263, 0.6711], ["O", 0.1934, 0.795, 0.9625], ["O", 0.3643, 0.5753, 0.8442], ["O", 0.6282, 0.1403, 0.724], ["O", 0.1349, 0.0731, 0.8253], ["O", 0.4265, 0.7917, 0.9311], ["Si", 0.6469, 0.2625, 0.7026], ["Si", 0.3346, 0.7925, 0.9041], ["O", 0.5637, 0.4523, 0.9267], ["Si", 0.6674, 0.0315, 0.7412], ["O", 0.1151, 0.7139, 0.706], ["Al", 0.8314, 0.3883, 0.941], ["Si", 0.7998, 0.3263, 0.6485], ["O", 0.0611, 0.2181, 0.7319], ["Si", 0.5108, 0.2978, 0.9391], ["O", 0.2955, 0.5412, 0.7746], ["Si", 0.171, 0.1698, 0.6541], ["O", 0.3974, 0.1082, 0.7773], ["O", 0.7923, 0.5051, 0.8153], ["Si", 0.0441, 0.9432, 0.9308], ["O", 0.5058, 0.1988, 0.6828], ["O", 0.6992, 0.1045, 0.8592], ["O", 0.8732, 0.615, 0.6805], ["O", 0.9739, 0.5752, 0.8551], ["O", 0.6622, 0.6329, 0.7948], ["O", 0.7268, 0.6911, 0.7145], ["O", 0.5425, 0.6491, 0.6265], ["O", 0.6644, 0.3207, 0.6342], ["O", 0.9303, 0.1133, 0.8393], ["O", 0.0733, 0.9799, 0.9643], ["O", 0.0987, 0.3826, 0.9214], ["O", 0.3266, 0.9475, 0.7308], ["Si", 0.5077, 0.5646, 0.9266], ["Si", 0.9816, 0.335, 0.897], ["O", 0.8611, 0.3687, 0.9057], ["O", 0.3236, 0.1064, 0.8639], ["Si", 0.2715, 0.0156, 0.7553], ["O", 0.5959, 0.8024, 0.8278], ["O", 0.8203, 0.1373, 0.7529], ["Al", 0.2933, 0.4586, 0.872], ["O", 0.0302, 0.1603, 0.7866], ["O", 0.4027, 0.7789, 0.8746], ["O", 0.6897, 0.9257, 0.7196], ["O", 0.0876, 0.7572, 0.6368], ["Si", 0.3221, 0.0739, 0.8974], ["Si", 0.899, 0.6388, 0.8349], ["O", 0.1209, 0.2611, 0.968], ["O", 0.6622, 0.3276, 0.9563], ["O", 0.2485, 0.2952, 0.8606], ["O", 0.9018, 0.2964, 0.962], ["Si", 0.7464, 0.874, 0.9086], ["Si", 0.3422, 0.5359, 0.7421], ["Si", 0.7225, 0.5633, 0.6963], ["Si", 0.2736, 0.1885, 0.8423], ["Si", 0.497, 0.244, 0.7982], ["Al", 0.7323, 0.7602, 0.822], ["Si", 0.981, 0.2217, 0.7611], ["O", 0.194, 0.2035, 0.6873], ["O", 0.2381, 0.1208, 0.7369], ["O", 0.6546, 0.8548, 0.9629], ["Al", 0.5592, 0.9111, 0.8004], ["O", 0.317, 0.1678, 0.641], ["O", 0.7049, 0.0745, 0.8054], ["O", 0.0416, 0.0393, 0.6391], ["Si", 0.4326, 0.7408, 0.8422], ["O", 0.8136, 0.7066, 0.8478], ["O", 0.4614, 0.0291, 0.6369], ["O", 0.1238, 0.8865, 0.7662], ["O", 0.022, 0.7435, 0.8128], ["O", 0.3385, 0.7702, 0.6905], ["Si", 0.7268, 0.536, 0.7871], ["Si", 0.2163, 0.4712, 0.6537], ["Si", 0.2662, 0.8625, 0.702], ["O", 0.5522, 0.9284, 0.7633], ["O", 0.0227, 0.381, 0.768], ["Si", 0.0861, 0.7014, 0.9377], ["O", 0.1788, 0.0533, 0.912], ["Si", 0.9329, 0.645, 0.6483], ["O", 0.3311, 0.3905, 0.7307], ["O", 0.3316, 0.9354, 0.9017], ["O", 0.0833, 0.4245, 0.8694], ["O", 0.2209, 0.5485, 0.7254], ["Si", 0.2071, 0.2333, 0.7227], ["O", 0.3878, 0.2349, 0.962], ["O", 0.9282, 0.4912, 0.6381], ["O", 0.3805, 0.5153, 0.9043], ["O", 0.3653, 0.5137, 0.6668], ["O", 0.8996, 0.9363, 0.9224], ["O", 0.3922, 0.2705, 0.8176], ["O", 0.5892, 0.7544, 0.6789], ["O", 0.9538, 0.5591, 0.952], ["Si", 0.7154, 0.1837, 0.8287], ["O", 0.0169, 0.7868, 0.924], ["Si", 0.6265, 0.7626, 0.7132], ["O", 0.6796, 0.9735, 0.9171], ["Si", 0.3998, 0.0908, 0.6599], ["O", 0.1216, 0.6508, 0.771], ["O", 0.8188, 0.666, 0.6312], ["Si", 0.1419, 0.5242, 0.7827], ["O", 0.9214, 0.1733, 0.891], ["O", 0.7704, 0.9098, 0.8745], ["O", 0.6011, 0.3777, 0.7777], ["O", 0.4923, 0.6623, 0.7327], ["O", 0.6751, 0.4165, 0.7131], ["Si", 0.0311, 0.727, 0.7788], ["Si", 0.5317, 0.6138, 0.6609], ["O", 0.2118, 0.5507, 0.6257], ["Si", 0.0079, 0.4597, 0.842], ["O", 0.8689, 0.9044, 0.805], ["Si", 0.9879, 0.0558, 0.8141], ["O", 0.4655, 0.1967, 0.912], ["O", 0.8698, 0.6268, 0.7665], ["O", 0.5906, 0.2137, 0.8206], ["O", 0.1733, 0.6731, 0.9126], ["O", 0.3957, 0.8227, 0.818], ["O", 0.8455, 0.2213, 0.6351], ["O", 0.6401, 0.7104, 0.9146], ["O", 0.2698, 0.9668, 0.6771], ["O", 0.7818, 0.3035, 0.6821], ["Si", 0.1935, 0.6234, 0.6998], ["O", 0.8686, 0.3235, 0.8313], ["Si", 0.8247, 0.0709, 0.8658], ["Si", 0.0774, 0.3656, 0.9549], ["O", 0.1564, 0.5167, 0.9717], ["O", 0.5474, 0.0256, 0.961]]}, "structure_after_r2scan": {"lattice_angstrom": [[9.567, 5.524, 0.0], [-9.567, 5.524, 0.0], [0.0, 0.0, 46.934]], "sites_fractional": [["Ga", 0.9999, 0.4998, 0.5983], ["Ga", 0.1527, 0.8222, 0.6007], ["Ga", 0.0017, 0.0012, 0.6006], ["Ga", 0.1676, 0.3355, 0.5966], ["Ga", 0.3242, 0.6572, 0.5964], ["Ga", 0.3315, 0.1655, 0.5982], ["Ga", 0.5062, 0.5118, 0.5966], ["Ga", 0.657, 0.8179, 0.5967], ["Ga", 0.4933, 0.0028, 0.5997], ["Ga", 0.6671, 0.3334, 0.5967], ["Ga", 0.8324, 0.666, 0.5942], ["Ga", 0.8295, 0.1665, 0.5979], ["N", 0.1621, 0.6664, 0.5834], ["N", 0.3223, 0.9944, 0.5856], ["N", 0.1665, 0.1676, 0.5847], ["N", 0.3352, 0.4966, 0.5825], ["N", 0.4946, 0.8313, 0.587], ["N", 0.4979, 0.3359, 0.586], ["N", 0.6697, 0.6674, 0.5805], ["N", 0.8282, 0.9942, 0.5874], ["N", 0.6607, 0.1611, 0.5835], ["N", 0.834, 0.4977, 0.5825], ["N", 0.9997, 0.8385, 0.5841], ["N", 0.001, 0.3339, 0.5842], ["Ga", 0.165, 0.6669, 0.5424], ["Ga", 0.3308, 0.9983, 0.5434], ["Ga", 0.1667, 0.1666, 0.5428], ["Ga", 0.3335, 0.4991, 0.5416], ["Ga", 0.499, 0.8338, 0.5432], ["Ga", 0.4997, 0.3338, 0.543], ["Ga", 0.6673, 0.6667, 0.5404], ["Ga", 0.8335, 0.9993, 0.5436], ["Ga", 0.6657, 0.1656, 0.5425], ["Ga", 0.8339, 0.4994, 0.5419], ["Ga", 0.0014, 0.8351, 0.5428], ["Ga", 0.0005, 0.3344, 0.5426], ["N", 0.0, 0.5, 0.5288], ["N", 0.1667, 0.8333, 0.5288], ["N", 0.0, 0.0, 0.5288], ["N", 0.1667, 0.3333, 0.5288], ["N", 0.3333, 0.6667, 0.5288], ["N", 0.3333, 0.1667, 0.5288], ["N", 0.5, 0.5, 0.5288], ["N", 0.6667, 0.8333, 0.5288], ["N", 0.5, 0.0, 0.5288], ["N", 0.6667, 0.3333, 0.5288], ["N", 0.8333, 0.6667, 0.5288], ["N", 0.8333, 0.1667, 0.5288], ["Ga", 0.0, 0.5, 0.4871], ["Ga", 0.1667, 0.8333, 0.4871], ["Ga", 0.0, 0.0, 0.4871], ["Ga", 0.1667, 0.3333, 0.4871], ["Ga", 0.3333, 0.6667, 0.4871], ["Ga", 0.3333, 0.1667, 0.4871], ["Ga", 0.5, 0.5, 0.4871], ["Ga", 0.6667, 0.8333, 0.4871], ["Ga", 0.5, 0.0, 0.4871], ["Ga", 0.6667, 0.3333, 0.4871], ["Ga", 0.8333, 0.6667, 0.4871], ["Ga", 0.8333, 0.1667, 0.4871], ["N", 0.1667, 0.6667, 0.4735], ["N", 0.3333, 1.0, 0.4735], ["N", 0.1667, 0.1667, 0.4735], ["N", 0.3333, 0.5, 0.4735], ["N", 0.5, 0.8333, 0.4735], ["N", 0.5, 0.3333, 0.4735], ["N", 0.6667, 0.6667, 0.4735], ["N", 0.8333, 1.0, 0.4735], ["N", 0.6667, 0.1667, 0.4735], ["N", 0.8333, 0.5, 0.4735], ["N", 0.0, 0.8333, 0.4735], ["N", 1.0, 0.3333, 0.4735], ["Ga", 0.1667, 0.6667, 0.4318], ["Ga", 0.3333, 1.0, 0.4318], ["Ga", 0.1667, 0.1667, 0.4318], ["Ga", 0.3333, 0.5, 0.4318], ["Ga", 0.5, 0.8333, 0.4318], ["Ga", 0.5, 0.3333, 0.4318], ["Ga", 0.6667, 0.6667, 0.4318], ["Ga", 0.8333, 1.0, 0.4318], ["Ga", 0.6667, 0.1667, 0.4318], ["Ga", 0.8333, 0.5, 0.4318], ["Ga", 0.0, 0.8333, 0.4318], ["Ga", 1.0, 0.3333, 0.4318], ["N", 0.0, 0.5, 0.4182], ["N", 0.1667, 0.8333, 0.4182], ["N", 0.0, 0.0, 0.4182], ["N", 0.1667, 0.3333, 0.4182], ["N", 0.3333, 0.6667, 0.4182], ["N", 0.3333, 0.1667, 0.4182], ["N", 0.5, 0.5, 0.4182], ["N", 0.6667, 0.8333, 0.4182], ["N", 0.5, 0.0, 0.4182], ["N", 0.6667, 0.3333, 0.4182], ["N", 0.8333, 0.6667, 0.4182], ["N", 0.8333, 0.1667, 0.4182], ["Ga", 0.0, 0.5, 0.3765], ["Ga", 0.1667, 0.8333, 0.3765], ["Ga", 0.0, 0.0, 0.3765], ["Ga", 0.1667, 0.3333, 0.3765], ["Ga", 0.3333, 0.6667, 0.3765], ["Ga", 0.3333, 0.1667, 0.3765], ["Ga", 0.5, 0.5, 0.3765], ["Ga", 0.6667, 0.8333, 0.3765], ["Ga", 0.5, 0.0, 0.3765], ["Ga", 0.6667, 0.3333, 0.3765], ["Ga", 0.8333, 0.6667, 0.3765], ["Ga", 0.8333, 0.1667, 0.3765], ["N", 0.1667, 0.6667, 0.3628], ["N", 0.3333, 1.0, 0.3628], ["N", 0.1667, 0.1667, 0.3628], ["N", 0.3333, 0.5, 0.3628], ["N", 0.5, 0.8333, 0.3628], ["N", 0.5, 0.3333, 0.3628], ["N", 0.6667, 0.6667, 0.3628], ["N", 0.8333, 1.0, 0.3628], ["N", 0.6667, 0.1667, 0.3628], ["N", 0.8333, 0.5, 0.3628], ["N", 0.0, 0.8333, 0.3628], ["N", 1.0, 0.3333, 0.3628], ["H", 0.3333, 1.0, 0.3411], ["H", 0.1667, 0.1667, 0.3411], ["H", 0.3333, 0.5, 0.3411], ["H", 0.5, 0.8333, 0.3411], ["H", 0.6667, 0.6667, 0.3411], ["H", 0.6667, 0.1667, 0.3411], ["H", 0.8333, 0.5, 0.3411], ["H", 0.0, 0.8333, 0.3411], ["H", 1.0, 0.3333, 0.3411], ["Ga", 0.0145, 0.5077, 0.9986], ["Ga", 0.1705, 0.8373, 0.9989], ["Ga", 0.0096, 0.0051, 0.9982], ["Ga", 0.168, 0.326, 0.0046], ["Ga", 0.3163, 0.6506, 0.9995], ["Ga", 0.339, 0.1743, 0.9986], ["Ga", 0.4966, 0.5067, 0.996], ["Ga", 0.6651, 0.8373, 0.0004], ["Ga", 0.5016, 0.999, 0.9987], ["Ga", 0.6632, 0.3319, 0.999], ["Ga", 0.8361, 0.6672, 0.0057], ["Ga", 0.8424, 0.1815, 0.9998], ["N", 0.1672, 0.6724, 0.0154], ["N", 0.338, 0.0059, 0.0121], ["N", 0.1729, 0.1614, 0.0156], ["N", 0.3347, 0.4979, 0.0145], ["N", 0.49, 0.8257, 0.013], ["N", 0.5069, 0.3454, 0.013], ["N", 0.6684, 0.6691, 0.0125], ["N", 0.8403, 0.0084, 0.0114], ["N", 0.6697, 0.1698, 0.0129], ["N", 0.8362, 0.4974, 0.0118], ["N", 0.0018, 0.8332, 0.0141], ["N", 0.0034, 0.3382, 0.0162], ["Ga", 0.1669, 0.6672, 0.0557], ["Ga", 0.334, 0.0011, 0.0541], ["Ga", 0.1678, 0.1651, 0.056], ["Ga", 0.3344, 0.5007, 0.0555], ["Ga", 0.497, 0.8319, 0.0546], ["Ga", 0.5007, 0.3355, 0.0544], ["Ga", 0.6647, 0.6661, 0.055], ["Ga", 0.8356, 0.0023, 0.0541], ["Ga", 0.6671, 0.1669, 0.0547], ["Ga", 0.834, 0.4976, 0.055], ["Ga", 0.0022, 0.8348, 0.0556], ["Ga", 0.9999, 0.334, 0.0562], ["N", 0.0, 0.5, 0.069], ["N", 0.1667, 0.8333, 0.069], ["N", 0.0, 0.0, 0.069], ["N", 0.1667, 0.3333, 0.069], ["N", 0.3333, 0.6667, 0.069], ["N", 0.3333, 0.1667, 0.069], ["N", 0.5, 0.5, 0.069], ["N", 0.6667, 0.8333, 0.069], ["N", 0.5, 0.0, 0.069], ["N", 0.6667, 0.3333, 0.069], ["N", 0.8333, 0.6667, 0.069], ["N", 0.8333, 0.1667, 0.069], ["Ga", 0.0, 0.5, 0.1107], ["Ga", 0.1667, 0.8333, 0.1107], ["Ga", 0.0, 0.0, 0.1107], ["Ga", 0.1667, 0.3333, 0.1107], ["Ga", 0.3333, 0.6667, 0.1107], ["Ga", 0.3333, 0.1667, 0.1107], ["Ga", 0.5, 0.5, 0.1107], ["Ga", 0.6667, 0.8333, 0.1107], ["Ga", 0.5, 0.0, 0.1107], ["Ga", 0.6667, 0.3333, 0.1107], ["Ga", 0.8333, 0.6667, 0.1107], ["Ga", 0.8333, 0.1667, 0.1107], ["N", 0.1667, 0.6667, 0.1243], ["N", 0.3333, 1.0, 0.1243], ["N", 0.1667, 0.1667, 0.1243], ["N", 0.3333, 0.5, 0.1243], ["N", 0.5, 0.8333, 0.1243], ["N", 0.5, 0.3333, 0.1243], ["N", 0.6667, 0.6667, 0.1243], ["N", 0.8333, 1.0, 0.1243], ["N", 0.6667, 0.1667, 0.1243], ["N", 0.8333, 0.5, 0.1243], ["N", 0.0, 0.8333, 0.1243], ["N", 1.0, 0.3333, 0.1243], ["Ga", 0.1667, 0.6667, 0.166], ["Ga", 0.3333, 1.0, 0.166], ["Ga", 0.1667, 0.1667, 0.166], ["Ga", 0.3333, 0.5, 0.166], ["Ga", 0.5, 0.8333, 0.166], ["Ga", 0.5, 0.3333, 0.166], ["Ga", 0.6667, 0.6667, 0.166], ["Ga", 0.8333, 1.0, 0.166], ["Ga", 0.6667, 0.1667, 0.166], ["Ga", 0.8333, 0.5, 0.166], ["Ga", 0.0, 0.8333, 0.166], ["Ga", 1.0, 0.3333, 0.166], ["N", 0.0, 0.5, 0.1796], ["N", 0.1667, 0.8333, 0.1796], ["N", 0.0, 0.0, 0.1796], ["N", 0.1667, 0.3333, 0.1796], ["N", 0.3333, 0.6667, 0.1796], ["N", 0.3333, 0.1667, 0.1796], ["N", 0.5, 0.5, 0.1796], ["N", 0.6667, 0.8333, 0.1796], ["N", 0.5, 0.0, 0.1796], ["N", 0.6667, 0.3333, 0.1796], ["N", 0.8333, 0.6667, 0.1796], ["N", 0.8333, 0.1667, 0.1796], ["Ga", 0.0, 0.5, 0.2213], ["Ga", 0.1667, 0.8333, 0.2213], ["Ga", 0.0, 0.0, 0.2213], ["Ga", 0.1667, 0.3333, 0.2213], ["Ga", 0.3333, 0.6667, 0.2213], ["Ga", 0.3333, 0.1667, 0.2213], ["Ga", 0.5, 0.5, 0.2213], ["Ga", 0.6667, 0.8333, 0.2213], ["Ga", 0.5, 0.0, 0.2213], ["Ga", 0.6667, 0.3333, 0.2213], ["Ga", 0.8333, 0.6667, 0.2213], ["Ga", 0.8333, 0.1667, 0.2213], ["N", 0.1667, 0.6667, 0.235], ["N", 0.3333, 1.0, 0.235], ["N", 0.1667, 0.1667, 0.235], ["N", 0.3333, 0.5, 0.235], ["N", 0.5, 0.8333, 0.235], ["N", 0.5, 0.3333, 0.235], ["N", 0.6667, 0.6667, 0.235], ["N", 0.8333, 1.0, 0.235], ["N", 0.6667, 0.1667, 0.235], ["N", 0.8333, 0.5, 0.235], ["N", 0.0, 0.8333, 0.235], ["N", 1.0, 0.3333, 0.235], ["H", 0.3333, 1.0, 0.2567], ["H", 0.1667, 0.1667, 0.2567], ["H", 0.3333, 0.5, 0.2567], ["H", 0.5, 0.8333, 0.2567], ["H", 0.6667, 0.6667, 0.2567], ["H", 0.6667, 0.1667, 0.2567], ["H", 0.8333, 0.5, 0.2567], ["H", 0.0, 0.8333, 0.2567], ["H", 1.0, 0.3333, 0.2567], ["O", 0.1287, 0.491, 0.6773], ["O", 0.1107, 0.5023, 0.8164], ["O", 0.1769, 0.3122, 0.6394], ["O", 0.4686, 0.5566, 0.9601], ["Si", 0.571, 0.9097, 0.9439], ["O", 0.6081, 0.5111, 0.6729], ["O", 0.1932, 0.7946, 0.9629], ["O", 0.3612, 0.5688, 0.8437], ["O", 0.6322, 0.1229, 0.7232], ["O", 0.1235, 0.0634, 0.8274], ["O", 0.4231, 0.7886, 0.9309], ["Si", 0.6524, 0.2491, 0.703], ["Si", 0.3302, 0.786, 0.9037], ["O", 0.5617, 0.4457, 0.9254], ["Si", 0.6705, 0.0168, 0.7419], ["O", 0.12, 0.7098, 0.7064], ["Al", 0.8313, 0.3888, 0.9413], ["Si", 0.805, 0.3189, 0.6487], ["O", 0.0574, 0.2068, 0.7318], ["Si", 0.5098, 0.2934, 0.9388], ["O", 0.2938, 0.5329, 0.7756], ["Si", 0.1748, 0.1682, 0.6544], ["O", 0.3948, 0.1017, 0.7779], ["O", 0.79, 0.5033, 0.8154], ["Si", 0.0416, 0.94, 0.9306], ["O", 0.5116, 0.1907, 0.6831], ["O", 0.6887, 0.0969, 0.8598], ["O", 0.8769, 0.6012, 0.6812], ["O", 0.9736, 0.5761, 0.8547], ["O", 0.6613, 0.6299, 0.7939], ["O", 0.7331, 0.6753, 0.7163], ["O", 0.5452, 0.6347, 0.6285], ["O", 0.6704, 0.3161, 0.6348], ["O", 0.9208, 0.112, 0.8385], ["O", 0.0677, 0.9768, 0.9642], ["O", 0.0957, 0.3773, 0.9211], ["O", 0.3306, 0.9435, 0.731], ["Si", 0.5063, 0.5587, 0.9258], ["Si", 0.9784, 0.3328, 0.8966], ["O", 0.862, 0.3709, 0.9062], ["O", 0.3217, 0.1053, 0.864], ["Si", 0.2719, 0.0094, 0.7552], ["O", 0.5921, 0.7987, 0.8276], ["O", 0.8188, 0.1262, 0.755], ["Al", 0.2892, 0.4545, 0.8716], ["O", 0.0357, 0.1614, 0.7872], ["O", 0.398, 0.7698, 0.8745], ["O", 0.701, 0.912, 0.7217], ["O", 0.0892, 0.7517, 0.6373], ["Si", 0.3195, 0.0683, 0.8972], ["Si", 0.8979, 0.6386, 0.8344], ["O", 0.1195, 0.2594, 0.9681], ["O", 0.6617, 0.3275, 0.9566], ["O", 0.2409, 0.2894, 0.8612], ["O", 0.9024, 0.2975, 0.9623], ["Si", 0.7443, 0.87, 0.908], ["Si", 0.3451, 0.5292, 0.7434], ["Si", 0.7276, 0.5483, 0.6978], ["Si", 0.2656, 0.1829, 0.8426], ["Si", 0.4894, 0.2397, 0.7988], ["Al", 0.7291, 0.7581, 0.8209], ["Si", 0.9815, 0.2154, 0.7612], ["O", 0.1947, 0.1993, 0.6875], ["O", 0.2374, 0.1129, 0.7366], ["O", 0.6475, 0.8472, 0.9633], ["Al", 0.5524, 0.9057, 0.8006], ["O", 0.3208, 0.1652, 0.6415], ["O", 0.6876, 0.0744, 0.8056], ["O", 0.0458, 0.0391, 0.639], ["Si", 0.4282, 0.734, 0.8419], ["O", 0.8123, 0.7073, 0.8469], ["O", 0.463, 0.0246, 0.637], ["O", 0.1237, 0.8797, 0.7656], ["O", 0.0205, 0.7412, 0.8121], ["O", 0.3437, 0.7683, 0.6903], ["Si", 0.7241, 0.531, 0.7869], ["Si", 0.2274, 0.4714, 0.6549], ["Si", 0.2702, 0.8589, 0.7021], ["O", 0.5512, 0.914, 0.7633], ["O", 0.0224, 0.3756, 0.7667], ["Si", 0.0858, 0.7, 0.9382], ["O", 0.1782, 0.0498, 0.9125], ["Si", 0.9358, 0.6364, 0.649], ["O", 0.3279, 0.3814, 0.732], ["O", 0.3244, 0.9272, 0.9009], ["O", 0.0801, 0.4232, 0.8693], ["O", 0.2312, 0.5511, 0.7261], ["Si", 0.2054, 0.2257, 0.7231], ["O", 0.3893, 0.2347, 0.9623], ["O", 0.934, 0.4843, 0.6383], ["O", 0.3775, 0.5105, 0.9041], ["O", 0.3706, 0.5032, 0.6694], ["O", 0.8968, 0.932, 0.9221], ["O", 0.3787, 0.2635, 0.8169], ["O", 0.5967, 0.7409, 0.6809], ["O", 0.9544, 0.5587, 0.9537], ["Si", 0.7028, 0.1806, 0.8299], ["O", 0.0137, 0.7827, 0.9247], ["Si", 0.6343, 0.7486, 0.7153], ["O", 0.6786, 0.9689, 0.9174], ["Si", 0.4025, 0.0861, 0.6603], ["O", 0.1215, 0.6449, 0.7712], ["O", 0.82, 0.6565, 0.6322], ["Si", 0.1392, 0.5165, 0.7826], ["O", 0.9143, 0.1706, 0.8907], ["O", 0.7676, 0.9076, 0.8742], ["O", 0.5959, 0.3722, 0.7784], ["O", 0.4996, 0.6499, 0.7346], ["O", 0.6827, 0.4021, 0.7145], ["Si", 0.03, 0.7204, 0.7783], ["Si", 0.5369, 0.6004, 0.6629], ["O", 0.231, 0.5605, 0.6281], ["Si", 0.0013, 0.4555, 0.8421], ["O", 0.8634, 0.9042, 0.8043], ["Si", 0.9831, 0.0536, 0.8143], ["O", 0.463, 0.1862, 0.9127], ["O", 0.8682, 0.6185, 0.7663], ["O", 0.5801, 0.216, 0.8231], ["O", 0.1699, 0.6675, 0.9133], ["O", 0.3888, 0.8152, 0.818], ["O", 0.8486, 0.213, 0.6351], ["O", 0.6395, 0.7061, 0.9145], ["O", 0.2715, 0.963, 0.6773], ["O", 0.7873, 0.2931, 0.6822], ["Si", 0.2003, 0.6211, 0.7002], ["O", 0.8571, 0.3192, 0.8336], ["Si", 0.818, 0.068, 0.8654], ["Si", 0.0778, 0.3645, 0.9545], ["O", 0.1583, 0.5151, 0.9715], ["O", 0.5467, 0.0219, 0.9612]]}, "definitions": "The barrier for holes is the channel's valence edge less the insulator's, and that for electrons is the insulator's conduction edge less the channel's. By our own rule, the glass's valence edge passes over one filled level for every 20 anions, which in oxides usually puts it 0.2 to 0.7 eV under the highest, and with nitrogen can put it further. Its conduction edge passes over up to as many empty levels that are spread over fewer than ten atoms.", "notes_on_the_results": {"known_limit": "Against 12 measured cases on GaN and SiC, ten of this method's conduction edges were within about 0.8 eV, as often high as low. MgO's was about 3 eV too low, and that of an oxide of Al and Ti 1.5 eV too high. So a change in the barrier for electrons between insulators was no better than predicting none. "}, "run_times": ["r²SCAN and HSE06 on the channel's crystal (4 atoms): 11 s on 16 vCPUs (Intel Xeon).", "melt, quench and vibrations of the glass with PET-MAD, 6 runs (118 atoms): 2,426 to 2,746 s each on 4 vCPUs (AMD EPYC).", "r²SCAN relaxation of the glass in the DFT code, 6 runs (118 atoms): 82 to 181 s each on 16 vCPUs (AMD EPYC, Intel Xeon).", "levels of the glass in the DFT code, once with HSE06 and twice with dielectric-dependent PBE0, 6 runs (118 atoms): 219 to 574 s each on 16 vCPUs (AMD EPYC, Intel Xeon).", "melt and quench of the insulator on the channel with PET-MAD, 10 runs (298 atoms): 605 to 1,744 s each on 16 vCPUs (AMD EPYC, Intel Xeon).", "r²SCAN relaxation of the stack in the DFT code, 10 runs (388 atoms): 229 to 1,072 s each on 16 vCPUs (AMD EPYC, Intel Xeon)."]}